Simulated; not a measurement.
{"formula": "Pu(OH)2Br", "space_group": "P2_1/m", "property": "Bader charges", "method": {"name": "r²SCAN+U (U = 1 eV on Pu), with Bader's analysis of the density", "program": "our DFT code", "known_error": "In our tests on over 100 crystals, our DFT code's and VASP's mean charges of an element differed by 0.01 e in the median, and by about 0.3 e at most, in perchlorates, where our DFT code's match a calculation with all the electrons."}, "notes": ["A Bader charge is not an oxidation state: in a salt it's usually smaller, and in an alloy it also counts how the atoms share the space.", "Our own script averages the atoms' charges, and gives any maximum of the density on a bond between two like atoms of a non-metal or metalloid to those atoms.", "The values leave out spin–orbit coupling.", "The remaining notes are on the crystal's structure and ground state.", "With spin–orbit coupling a gap in r²SCAN+U is usually too narrow, so it needn't be nearer the real one than the gap without.", "r²SCAN+U can choose the wrong magnetic order, or give one to a crystal that really has none."], "caution": "The crystal's structure or ground state is in some doubt; see the notes after the results.", "structure": {"cell": {"a": 6.277, "b": 3.952, "c": 7.114, "beta": 113.06}, "sites": [["Pu", "2e", 0.1875, 0.25, 0.3727], ["O", "2e", 0.0722, 0.25, 0.6578], ["O", "2e", 0.6053, 0.25, 0.4302], ["H", "2e", 0.1961, 0.25, 0.7923], ["H", "2e", 0.6121, 0.25, 0.2968], ["Br", "2e", 0.733, 0.25, 0.9432]], "relaxed_in": "r²SCAN+U (U = 1 eV on Pu)", "starting_structure": "a calculated one, made by putting other elements into a structure from the Materials Project or the Crystallography Open Database and relaxing it with the learned potential PET-OMat"}, "values": {"mean_charges_e": {"Pu": 2.18, "O": -1.3, "H": 0.57, "Br": -0.73}, "mean_basin_volumes_Å3": {"Pu": 18.3, "O": 13.2, "H": 2.4, "Br": 31.6}}, "ground_state": {"method": "r²SCAN+U", "program": "our DFT code", "energy_above_hull_meV_per_atom": 0, "magnetic_order": "antiferromagnetic"}, "notes_on_the_results": {"notes": ["The remaining notes are on the crystal's structure and ground state.", "The ground state's moments on plutonium are the spins alone, without the orbital moments that spin–orbit coupling brings. The real moments on plutonium, and their order, may be quite different, or they may vanish."]}, "run_times": {"this_property": ["Our DFT code, r²SCAN+U single point with Bader charges (24 atoms, 120 k-points, spin-polarised): 40 s on 16 vCPUs (Intel Xeon)."]}}